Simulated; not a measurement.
{"formula": "MgCo3P8O24", "space_group": "C2", "property": "band gap", "method": {"name": "HSE06, without phonons or spin–orbit coupling", "program": "dft", "known_error": "In our tests on 44 magnetic insulators of 3d metals, HSE06 missed the measured gap, mostly an edge of absorption, by 0.7 eV on average, and was usually too wide."}, "notes": ["Whether the gap is direct is judged in the zone of the magnetic cell, which is twice as large as the crystal's primitive cell and folds its bands.", "Excitations within a partly filled d shell can absorb light far below this gap.", "The remaining notes are on the crystal's structure and ground state.", "r²SCAN+U can choose the wrong magnetic order, or give one to a crystal that really has none."], "structure": {"cell": {"a": 11.792, "b": 8.285, "c": 10.01, "beta": 119.03}, "sites": [["Mg", "2a", 0, 0.0053, 0], ["Co", "2b", 0, 0.8988, 0.5], ["Co", "4c", 0.2494, 0.203, 0.2497], ["P", "4c", 0.0089, 0.6919, 0.2272], ["P", "4c", 0.0099, 0.2155, 0.7281], ["P", "4c", 0.1963, 0.4629, 0.4457], ["P", "4c", 0.1976, 0.4446, 0.9469], ["O", "4c", 0.0288, 0.834, 0.1539], ["O", "4c", 0.0312, 0.0748, 0.6544], ["O", "4c", 0.0462, 0.193, 0.1659], ["O", "4c", 0.0476, 0.7113, 0.6666], ["O", "4c", 0.0757, 0.346, 0.3997], ["O", "4c", 0.0773, 0.5623, 0.9013], ["O", "4c", 0.1438, 0.5989, 0.316], ["O", "4c", 0.1447, 0.309, 0.8171], ["O", "4c", 0.1993, 0.0329, 0.0716], ["O", "4c", 0.2016, 0.8726, 0.5733], ["O", "4c", 0.2332, 0.3763, 0.0979], ["O", "4c", 0.233, 0.5307, 0.5971]], "relaxed_in": "r²SCAN+U (U = 2.3 eV on Co)", "starting_structure": "a guess, made by putting other elements into another crystal's structure, and relaxing or resizing it with learned potentials"}, "values": {"band_gap_eV": 4.95, "gap_type": "direct", "least_direct_gap_eV": 4.95, "sizes_of_the_largest_moments_within_atomic_spheres_μB": {"Co": 2.65}}, "ground_state": {"method": "r²SCAN+U", "program": "dft", "energy_above_hull_meV_per_atom": 0, "band_gap_eV": 3.81, "magnetic_order": "antiferromagnetic"}, "run_times": {"this_property": ["HSE06 single point with band energies (72 atoms, 8 k-points, bands at 4 k-points, spin-polarised): 1.7 min on 32 vCPUs (AMD EPYC)."]}}